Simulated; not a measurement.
{"formula": "Sr2SiTe2Se2", "space_group": "P2_1/m", "property": "infrared spectrum", "method": {"name": "r²SCAN+rVV10, from the harmonic vibrations at Γ and the Born charges, with the response to a field in r²SCAN", "program": "dft", "known_error": "In our tests of r²SCAN on 200 measured infrared and Raman lines of 41 crystals, half of the frequencies were within 1.6% and nine in ten within 7%, soft ones worst, but no intensity was compared with a measurement."}, "notes": ["By symmetry, the optical modes are 13Ag + 8Bg, seen in Raman spectra alone; and 7Au + 11Bu, seen in infrared spectra alone.", "Only a few kinds of bond are examined in naming a mode's motion, so it may also stretch others.", "The lines are at their harmonic, transverse frequencies. Stability away from Γ wasn't calculated. Intensities are areas, averaged over directions and for a mole of the formula as it's written. A relative one has the largest as 100, and is null where symmetry forbids the line. Brackets give the direction of the field that is absorbed. Only the main shares of the kinetic energy are given.", "The values leave out spin–orbit coupling.", "The remaining notes are on the crystal's structure and ground state.", "The gap in r²SCAN+rVV10 is typically 20 to 30% too narrow, by our tests."], "structure": {"cell": {"a": 7.269, "b": 7.02, "c": 8.689, "beta": 107.37}, "sites": [["Sr", "2e", 0.2194, 0.25, 0.0527], ["Sr", "2e", 0.2267, 0.25, 0.5581], ["Si", "2e", 0.7797, 0.25, 0.6942], ["Te", "2e", 0.6016, 0.25, 0.9002], ["Te", "2e", 0.6013, 0.25, 0.4008], ["Se", "4f", 0.0119, 0.4998, 0.2525]], "relaxed_in": "r²SCAN+rVV10", "starting_structure": "a calculated one, made by putting other elements into a structure from the Materials Project or the Crystallography Open Database and relaxing it with the learned potential PET-OMat"}, "values": {"infrared_active_lines": 18, "strongest_line_cm-1": 378, "its_intensity_km_per_mol": 395, "total_intensity_km_per_mol": 1526, "highest_polar_longitudinal_frequency_cm-1": 419, "lines": [{"frequency_cm-1": 25, "symmetry": "Au (∥ b)", "relative_intensity": 17, "raman_active": false, "kinetic_energy": "Te 50%, Sr 32%, Se 19%"}, {"frequency_cm-1": 41, "symmetry": "Bg", "relative_intensity": null, "raman_active": true, "kinetic_energy": "Te 89%", "motion": "turns SiTe₂Se₂ groups"}, {"frequency_cm-1": 45, "symmetry": "Au (∥ b)", "relative_intensity": 0, "raman_active": false, "kinetic_energy": "Te 94%", "motion": "turns SiTe₂Se₂ groups"}, {"frequency_cm-1": 49, "symmetry": "Ag", "relative_intensity": null, "raman_active": true, "kinetic_energy": "Te 45%, Sr 33%, Se 20%"}, {"frequency_cm-1": 54, "symmetry": "Bg", "relative_intensity": null, "raman_active": true, "kinetic_energy": "Sr 62%, Te 22%, Se 16%"}, {"frequency_cm-1": 63, "symmetry": "Bg", "relative_intensity": null, "raman_active": true, "kinetic_energy": "Te 73%, Sr 15%"}, {"frequency_cm-1": 69, "symmetry": "Ag", "relative_intensity": null, "raman_active": true, "kinetic_energy": "Te 70%, Sr 18%", "motion": "shifts SiTe₂Se₂ groups"}, {"frequency_cm-1": 69, "symmetry": "Bu (⊥ b)", "relative_intensity": 0, "raman_active": false, "kinetic_energy": "Te 71%, Sr 16%", "motion": "turns SiTe₂Se₂ groups"}, {"frequency_cm-1": 70, "symmetry": "Au (∥ b)", "relative_intensity": 0, "raman_active": false, "kinetic_energy": "Sr 98%"}, {"frequency_cm-1": 72, "symmetry": "Ag", "relative_intensity": null, "raman_active": true, "kinetic_energy": "Te 45%, Sr 24%, Se 24%", "motion": "shifts SiTe₂Se₂ groups"}, {"frequency_cm-1": 77, "symmetry": "Bu (⊥ b)", "relative_intensity": 7, "raman_active": false, "kinetic_energy": "Sr 61%, Te 37%"}, {"frequency_cm-1": 80, "symmetry": "Bg", "relative_intensity": null, "raman_active": true, "kinetic_energy": "Sr 42%, Se 39%"}, {"frequency_cm-1": 84, "symmetry": "Ag", "relative_intensity": null, "raman_active": true, "kinetic_energy": "Te 70%, Se 18%", "motion": "bends SiTe₂Se₂ groups"}, {"frequency_cm-1": 90, "symmetry": "Ag", "relative_intensity": null, "raman_active": true, "kinetic_energy": "Sr 70%, Te 23%"}, {"frequency_cm-1": 94, "symmetry": "Bg", "relative_intensity": null, "raman_active": true, "kinetic_energy": "Sr 51%, Se 46%"}, {"frequency_cm-1": 101, "symmetry": "Ag", "relative_intensity": null, "raman_active": true, "kinetic_energy": "Sr 76%, Te 15%"}, {"frequency_cm-1": 101, "symmetry": "Bu (⊥ b)", "relative_intensity": 19, "raman_active": false, "kinetic_energy": "Sr 49%, Te 46%"}, {"frequency_cm-1": 105, "symmetry": "Au (∥ b)", "relative_intensity": 10, "raman_active": false, "kinetic_energy": "Se 59%, Sr 18%", "motion": "bends SiTe₂Se₂ groups"}, {"frequency_cm-1": 106, "symmetry": "Bu (⊥ b)", "relative_intensity": 36, "raman_active": false, "kinetic_energy": "Sr 51%, Te 33%"}, {"frequency_cm-1": 106, "symmetry": "Au (∥ b)", "relative_intensity": 0, "raman_active": false, "kinetic_energy": "Se 97%", "motion": "bends SiTe₂Se₂ groups"}, {"frequency_cm-1": 108, "symmetry": "Bu (⊥ b)", "relative_intensity": 15, "raman_active": false, "kinetic_energy": "Te 45%, Sr 38%"}, {"frequency_cm-1": 108, "symmetry": "Ag", "relative_intensity": null, "raman_active": true, "kinetic_energy": "Sr 70%, Te 25%"}, {"frequency_cm-1": 114, "symmetry": "Bg", "relative_intensity": null, "raman_active": true, "kinetic_energy": "Se 87%", "motion": "bends SiTe₂Se₂ groups"}, {"frequency_cm-1": 119, "symmetry": "Ag", "relative_intensity": null, "raman_active": true, "kinetic_energy": "Sr 69%, Te 20%"}, {"frequency_cm-1": 122, "symmetry": "Au (∥ b)", "relative_intensity": 27, "raman_active": false, "kinetic_energy": "Se 75%, Sr 22%"}, {"frequency_cm-1": 129, "symmetry": "Bg", "relative_intensity": null, "raman_active": true, "kinetic_energy": "Se 77%, Sr 21%", "motion": "bends SiTe₂Se₂ groups"}, {"frequency_cm-1": 133, "symmetry": "Bu (⊥ b)", "relative_intensity": 19, "raman_active": false, "kinetic_energy": "Sr 82%, Se 15%"}, {"frequency_cm-1": 147, "symmetry": "Bu (⊥ b)", "relative_intensity": 16, "raman_active": false, "kinetic_energy": "Se 52%, Sr 30%, Te 18%", "motion": "bends SiTe₂Se₂ groups"}, {"frequency_cm-1": 150, "symmetry": "Ag", "relative_intensity": null, "raman_active": true, "kinetic_energy": "Se 71%, Te 20%", "motion": "bends SiTe₂Se₂ groups"}, {"frequency_cm-1": 159, "symmetry": "Ag", "relative_intensity": null, "raman_active": true, "kinetic_energy": "Se 46%, Te 36%, Sr 18%"}, {"frequency_cm-1": 161, "symmetry": "Bu (⊥ b)", "relative_intensity": 4, "raman_active": false, "kinetic_energy": "Se 52%, Te 37%", "motion": "bends SiTe₂Se₂ groups"}, {"frequency_cm-1": 202, "symmetry": "Bu (⊥ b)", "relative_intensity": 8, "raman_active": false, "kinetic_energy": "Se 73%, Te 19%", "motion": "stretches Si–Te symmetrically"}, {"frequency_cm-1": 202, "symmetry": "Ag", "relative_intensity": null, "raman_active": true, "kinetic_energy": "Se 74%, Te 18%", "motion": "stretches Si–Te symmetrically"}, {"frequency_cm-1": 370, "symmetry": "Ag", "relative_intensity": null, "raman_active": true, "kinetic_energy": "Si 90%", "motion": "stretches Si–Te antisymmetrically"}, {"frequency_cm-1": 378, "symmetry": "Bu (⊥ b)", "relative_intensity": 100, "raman_active": false, "kinetic_energy": "Si 90%", "motion": "stretches Si–Te antisymmetrically"}, {"frequency_cm-1": 403, "symmetry": "Au (∥ b)", "relative_intensity": 49, "raman_active": false, "kinetic_energy": "Si 80%, Se 20%", "motion": "stretches Si–Se antisymmetrically"}, {"frequency_cm-1": 406, "symmetry": "Bg", "relative_intensity": null, "raman_active": true, "kinetic_energy": "Si 80%, Se 19%", "motion": "stretches Si–Se antisymmetrically"}, {"frequency_cm-1": 408, "symmetry": "Bu (⊥ b)", "relative_intensity": 57, "raman_active": false, "kinetic_energy": "Si 83%", "motion": "stretches Si–Se symmetrically"}, {"frequency_cm-1": 409, "symmetry": "Ag", "relative_intensity": null, "raman_active": true, "kinetic_energy": "Si 84%", "motion": "stretches Si–Se symmetrically"}]}, "ground_state": {"method": "r²SCAN+rVV10", "program": "dft", "energy_above_hull_meV_per_atom": 0, "magnetic_order": "none"}, "notes_on_the_results": {"notes": ["The Born charges, as means over directions and each element's atoms, are 2.62 for Sr, 2.37 for Si, −1.96 for Te and −1.84 for Se. A line's dipole needn't follow from the mean Born charges, since their principal values run from 1.97 to 3.23 for Sr, from 1.88 to 2.96 for Si and from −3.04 to −1.38 for Te."]}, "run_times": {"this_property": ["r²SCAN+rVV10 finite-difference Γ-point phonons with their ground state (14 atoms, 36 k-points): 3.3 min on 16 vCPUs (Intel Xeon).", "r²SCAN DFPT permittivity and Born charges with their ground state (14 atoms, 36 k-points, 100-point k-mesh for the density and further k-points of its own for the field's response): 3.2 min on 16 vCPUs (Intel Xeon).", "Together these used 1.7 vCPU-hours."]}}